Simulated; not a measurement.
{"fragment": "SiCl4", "formula": "SiCl4", "covered_by": "N*, 16 in the cell, or 11.8 a nm²", "face": "Mo₃Si(110)", "about": "Part of a network of reactions for the thermal atomic layer deposition of Mo3Si on itself. The slab was cut from the crystal at rev-vdW-DF2's lattice (a = 4.891 Å), and is 6.7 Å thick, with its lowest 44% of atoms held and Si outermost. In rev-vdW-DF2 it had the lowest surface energy of 15 endings of 5 low-index faces that aren't polar, each in its smallest cell, at chemical potentials midway between those of the film's equilibria with its two neighbouring solids. In rev-vdW-DF2's tests of this slab with Cl, CO and an adatom, a finer k-mesh than the energies' moved an energy of adsorption by up to 0.008 eV (0.5%), a wider cell (where the site was the same) by 0.005 eV (0.3%), and more held layers by 0.05 eV (3.1%), where the percentages are of those energies' mean size.", "method": "Plane-wave PAW DFT in our DFT code. rev-vdW-DF2 made the structures and vibrations, from starts that learned potentials proposed, and r²SCAN+rVV10, optB88-vdW and RPBE are single points on those structures. optB88-vdW is close kin to rev-vdW-DF2, so their agreement shows little. RPBE has no dispersion, so it binds large fragments too weakly, to the slab and to each other. A star marks what is adsorbed. Energies are electronic, with no zero-point energy unless they say so. PET-MAD ran with D3 dispersion. The slab is Mo48Si24, with its lowest 32 atoms held, in a cell of 1.35 nm² by 25 Å, with a dipole correction. Its k-mesh is 2×2 shifted for structures and 3×3 shifted for energies, which are extrapolated from a Gaussian smearing of 0.2 eV. Each energy had a search for lower electronic states. rev-vdW-DF2's also tested for a magnet, and the other methods have spin only where it found one. In a bond or a structure the slab's atoms are marked (s) and the layer's (l), and z is from the slab's highest atom under the layer alone. Atoms count as bonded within 1.22 times the sum of their covalent radii plus 0.1 Å, and hollows of different stacking aren't told apart. Wavenumbers are with the slab held still, so by the reduced mass the stretch of a bond to one of its atoms is too low, by up to about half where that atom is much the lighter. The layer is held still too, so the stretch of a heavy atom's bond to one of its light atoms can be several times too low. The layer's copies are spectators, and whatever the equation names is added to them. Every structure has that same count, which stay whole on the slab but are arranged anew, and its energy is taken against the layer alone, as its own search arranged it, which needn't be the lowest way. What is added can squeeze the spectators into the rest of a small cell, which can cost more than on a wide face at this coverage. Only a metal atom that is added, bare or in a complex, may bond to spectators, and not if one of its ligands is their like. Any other bond to one counts as another species, and so as another step. Whether such a layer would form, or last at a process's temperature, isn't tested here.", "the_layer_alone_in_rev-vdW-DF2": {"copies_by_their_bonds": {"N to 2 Mo and 2 Si": 7, "N to 2 Mo and 1 Si": 3, "N to 4 Mo": 2, "N to 1 Mo and 1 Si": 2, "N to 3 Mo and 1 Si": 2}, "copies_under_a_slab_atom": 1, "it_rebuilds_the_face": "It moves atoms of the slab by up to about 1.5 Å."}, "known_errors": ["Against 9 binding energies of H, O and small molecules on Ru, Rh and Ir, derived from measurements, the mean absolute error was 0.33 eV (29% of the mean size) in rev-vdW-DF2, 0.49 (43%) in r²SCAN+rVV10, 0.33 (29%) in optB88-vdW and 0.29 (25%) in RPBE. In rev-vdW-DF2, all of them were too strong. RPBE's error is mostly that of NH₃ and two alkanes, which it binds too weakly or not at all. In rev-vdW-DF2, 7 differences between them of over 0.2 eV (0.61 on average) were 25% off, and 100% had the right sign. So rev-vdW-DF2 missed our pass mark (0.2 eV and 25%, with differences under 50% off and 85% right in sign). Trends between faces are barely tested. No measured case had a halogen, a precursor or a large ligand, or was on Mo or a compound.", "That check is of clean faces. Among spectators only two values were checked, water's binding among O on Ru and CO's barrier to burning among O on Rh (with 0.44 of a layer, against the measured 0.5), and the mean absolute error was 0.18 eV (20% of the mean size) in rev-vdW-DF2, 0.33 (37%) in r²SCAN+rVV10, 0.18 (21%) in optB88-vdW and 0.27 (30%) in RPBE. These are too few for a pass.", "A lower arrangement may exist. A fragment that is no step's reactant has seldom had such a start.", "Of 161 random states and tops on covered faces, a search twice as long from another seed found one lower by over 0.1 eV for 29 (18%), by 1.12 eV at most, and only a higher one for 25. It found one for 1 of the 2 that had none.", "In 14 random cases with no spin in the narrower cells, VASP's r²SCAN+rVV10 gave the saddles' heights over their two ends within 0.008 eV of this program's on average (1.0% of their mean size), and 0.04 eV at worst."], "search": "The learned potential PET-MAD relaxed 112 starts, and then 64 changes to the lowest. The starts brought the free molecule down onto the layer or into a hole in it, or took its poses from the clean face, so a lower form may lie behind a barrier. Some were set aside, as two spectators came within bonding distance (7 starts); one of the slab's atoms left its site (1 start). Another learned potential relaxed the lowest again. DFT relaxed 6 of the proposed structures.", "reaction": "SiCl4(g) → SiCl4*", "its_energy_eV": {"covered": {"rev-vdW-DF2": -0.5, "r²SCAN+rVV10": -0.57, "optB88-vdW": -0.64, "RPBE": 0.3, "range": "0.94 eV, 187% of their mean size (0.14 eV without RPBE)", "signs": "differ, but only by RPBE's"}, "clean": {"rev-vdW-DF2": -0.43, "r²SCAN+rVV10": -0.47, "optB88-vdW": -0.54, "RPBE": 0.3}}, "rise_from_the_clean_face_eV": {"rev-vdW-DF2": -0.07, "r²SCAN+rVV10": -0.09, "optB88-vdW": -0.1, "RPBE": 0.0, "range": "0.10 eV, of values near zero (0.03 eV without RPBE)", "signs": "too near zero to tell"}, "in_rev-vdW-DF2": {"bonded": "no bond to the slab", "bonded_on_the_clean_face": "no bond to the slab", "bonds_to_the_slab_Å": "none, and the nearest contact is 3.21 Å", "own_bonds_Å": {"Cl1–Si2": 2.03, "Si2–Cl3": 2.05, "Si2–Cl4": 2.03, "Si2–Cl5": 2.04}, "bader_charge_e": -0.01, "bader_charges_e": {"Cl1": -0.72, "Si2": 2.86, "Cl3": -0.71, "Cl4": -0.71, "Cl5": -0.73}, "work_function_eV": {"the_layer_alone": 4.89, "with_it": 4.71}, "wavenumbers_cm-1": "17 18 27 32 38 46 138 142 205 207 208 393 565 584 598", "to_the_nearest_spectators_Å": ["Cl3–N(l) 3.36", "Cl1–N(l) 3.42", "Cl5–N(l) 3.47"], "structure_Å": "Cl1 0.00 0.00 2.68; Si2 -1.85 -0.64 3.20; Cl3 -2.11 -2.58 2.59; Cl4 -2.07 -0.57 5.22; Cl5 -3.27 0.52 2.32; N(l) -2.66 -4.26 -0.28; N(l) 1.20 1.13 -0.32; N(l) -3.26 1.71 -0.94"}, "doubts": ["Some of these results are doubtful; see the notes after them."], "notes_on_the_results": {"doubts": ["SiCl4*, with the layer, moves an atom of the slab by about 1.57 Å, so it doesn't simply lie on the face as that was cut."]}, "run_times": ["a search for a fragment's layers with the learned potential PET-MAD (100 atoms): 3,204 s on 16 vCPUs (AMD EPYC).", "anneals by molecular dynamics, and relaxations with a learned potential, and not DFT (88 atoms): 120 s on one shared H100.", "relaxations with a learned potential, and not DFT, 2 runs (88 to 93 atoms): 2 s each on one shared H100.", "rev-vdW-DF2 relaxation of a slab in our DFT code, 11 runs (88 to 93 atoms): 67 to 518 s each on 16 vCPUs (AMD EPYC, Intel Xeon).", "rev-vdW-DF2 single point on a slab in our DFT code, with a search for lower electronic states, 6 runs (88 to 93 atoms): 32 to 993 s each on 16 vCPUs (AMD EPYC, Intel Xeon).", "a search for a fragment's poses with the learned potential PET-MAD (77 atoms): 465 s on 16 vCPUs (AMD EPYC).", "a search for a fragment's poses among spectators with the learned potential PET-MAD (93 atoms): 1,287 s on 16 vCPUs (Intel Xeon).", "r²SCAN+rVV10 single point on a slab in our DFT code, with a search for lower electronic states, 3 runs (88 to 93 atoms): 365 to 502 s each on 16 vCPUs (Intel Xeon).", "optB88-vdW single point on a slab in our DFT code, with a search for lower electronic states, 3 runs (88 to 93 atoms): 72 to 202 s each on 16 vCPUs (AMD EPYC, Intel Xeon).", "RPBE single point on a slab in our DFT code, with a search for lower electronic states, 3 runs (88 to 93 atoms): 85 to 90 s each on 16 vCPUs (Intel Xeon).", "rev-vdW-DF2 force constants of an adsorbate by finite differences in our DFT code (93 atoms): 932 s on 16 vCPUs (Intel Xeon)."]}